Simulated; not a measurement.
{"formula": "Na3AlH6", "space_group": "P2_1/c", "property": "Seebeck coefficient against doping and temperature", "of": {"carriers": "electrons"}, "method": {"name": "Boltzmann equation at a constant relaxation time, on HSE06's bands with spin–orbit coupling, as our own script fitted them to its levels and r²SCAN's", "program": "The DFT code and BoltzTraP2 26.3.1", "known_error": "In our only tests with gaps over 1 eV in r²SCAN, on three oxides and TiCoSb, whose gaps reach 2.2 eV, it fell short of all 14 measured coefficients, typically by a third."}, "notes": ["BoltzTraP2 interpolated the bands from 178 k-points that symmetry leaves distinct, and misses further points near the edges by about 1 meV.", "Each mass is that of one parabolic band with as many electrons and the same conductivity or Seebeck coefficient.", "The values without an axis are for grains of all orientations side by side. In so low a symmetry the axes are the conductivity's principal ones, which are found anew at each doping and temperature.", "While one sign of carrier conducts, the coefficient depends on how the relaxation time changes with energy, and not on its length. The second set of values has scattering in proportion to the density of states, which in doped crystals missed measurements by more, nearly always falling short, and sometimes had the wrong sign.", "Doping only moves the Fermi level in the static crystal's bands, which is crude at 10²¹ per cm³. Phonon drag and polarons are left out, and whether the crystal can be so doped or so heated isn't calculated.", "The remaining notes are on the crystal's structure and ground state.", "The gap in r²SCAN is typically 20 to 30% too narrow, by our tests."], "caution": "Some of these results are doubtful; see the notes after them.", "values": {"net_doping_per_cm3": [1e+18, 1e+19, 1e+20, 1e+21], "seebeck_coefficient_microvolt_per_K": {"300 K": [-383, -195, -60, null], "600 K": [-474, -280, -112, null], "900 K": [-532, -335, -158, null]}, "seebeck_coefficient_with_scattering_by_density_of_states_microvolt_per_K": {"300 K": [-332, -151, -35, null], "600 K": [-422, -229, -70, null], "900 K": [-473, -277, -100, null]}, "seebeck_coefficient_by_axis_microvolt_per_K": {"best conducting": {"300 K": [-384, -195, -61, null], "600 K": [-476, -281, -114, null], "900 K": [-534, -338, -161, null]}, "second": {"300 K": [-383, -194, -60, null], "600 K": [-474, -280, -112, null], "900 K": [-532, -335, -158, null]}, "third": {"300 K": [-383, -194, -59, null], "600 K": [-473, -278, -110, null], "900 K": [-528, -332, -152, null]}}, "conductivity_over_relaxation_time_1e18_per_ohm_m_s": {"300 K": [0.065, 0.64, 5.9, null], "600 K": [0.062, 0.61, 5.7, null], "900 K": [0.058, 0.58, 5.5, null]}, "conductivity_over_relaxation_time_by_axis_1e18_per_ohm_m_s": {"best conducting": {"300 K": [0.072, 0.71, 6.7, null], "600 K": [0.069, 0.69, 6.5, null], "900 K": [0.066, 0.66, 6.2, null]}, "second": {"300 K": [0.064, 0.64, 5.8, null], "600 K": [0.061, 0.61, 5.7, null], "900 K": [0.058, 0.57, 5.4, null]}, "third": {"300 K": [0.058, 0.57, 5.2, null], "600 K": [0.055, 0.54, 5.0, null], "900 K": [0.051, 0.51, 4.7, null]}}, "fermi_level_above_the_conduction_band_bottom_eV": {"300 K": [-0.05, 0.02, 0.17, null], "600 K": [-0.15, -0.03, 0.16, null], "900 K": [-0.29, -0.1, 0.13, null]}, "conductivity_mass_in_electron_masses": {"300 K": [0.44, 0.44, 0.48, null], "600 K": [0.46, 0.46, 0.49, null], "900 K": [0.48, 0.49, 0.52, null]}, "seebeck_mass_in_electron_masses": {"300 K": [0.42, 0.43, 0.44, null], "600 K": [0.43, 0.43, 0.44, null], "900 K": [0.45, 0.45, 0.47, null]}, "highest_power_factor_over_relaxation_time_1e10_W_per_m_K2_s": {"300 K": 2.7, "600 K": 9.1, "900 K": 23}, "doping_at_that_power_factor_per_cm3": {"300 K": 3e+19, "600 K": 7e+20, "900 K": 7e+20}, "seebeck_coefficient_at_that_power_factor_microvolt_per_K": {"300 K": -130, "600 K": -57, "900 K": -87}, "with_a_coefficient_of_at_least_100_microvolt_per_K": {"highest_power_factor_over_relaxation_time_1e10_W_per_m_K2_s": {"600 K": 7.3, "900 K": 15}, "doping_at_that_power_factor_per_cm3": {"600 K": 7e+19, "900 K": 3e+20}, "seebeck_coefficient_at_that_power_factor_microvolt_per_K": {"600 K": -135, "900 K": -101}}, "gap_of_these_bands_eV": 4.0}, "structure": {"cell": {"a": 5.312, "b": 5.503, "c": 9.297, "beta": 124.8}, "sites": [["Na", "2a", 0, 0, 0], ["Na", "4e", 0.2581, 0.0482, 0.7474], ["Al", "2d", 0.5, 0, 0.5], ["H", "4e", 0.1841, 0.045, 0.283], ["H", "4e", 0.2732, 0.6699, 0.0443], ["H", "4e", 0.3994, 0.2327, 0.0612]], "relaxed_in": "r²SCAN", "starting_structure": "a measured one, of the deuterated compound, from the Crystallography Open Database"}, "ground_state": {"method": "r²SCAN", "program": "dft", "energy_above_hull_meV_per_atom": 0, "magnetic_order": "none"}, "notes_on_the_results": {"notes": ["The bands are r²SCAN's, corrected by a fit to HSE06's own levels at 57 k-points. Near the edges the fit misses a point that is left out of it by about 1 meV, on average.", "The bands have a gap of 4.00 eV, against a gap of 3.54 eV in r²SCAN with spin–orbit coupling.", "Within 0.3 eV of their bottom, the conduction bands have minima at Γ (one valley).", "A null Seebeck coefficient at one doping is where the Fermi level would lie over 0.5 eV beyond the gap, which wasn't calculated.", "The highest power factor is sought among the dopings of 10¹⁷ to 10²¹ per cm³ that give the coefficient the carriers' own sign, and leave the Fermi level within 0.5 eV of the gap. At 600 and 900 K it is still rising at one of those limits. At 600 and 900 K its coefficient is under 100 μV/K in size, so the carriers' own conduction of heat would leave a poor thermoelectric."]}, "run_times": {"this_property": ["r²SCAN+SOC single point with band energies, 5 runs (20 atoms, 36 k-points): from 7 s (bands at 12 k-points) to 15 s (bands at 90 k-points) on 16 vCPUs (AMD EPYC), summing to 51 s.", "Gaussian-process model of a hybrid's correction to the bands, 3 runs: 1 to 2 s each on 4 vCPUs (AMD EPYC), summing to 5 s.", "HSE06+SOC single point with band energies, 2 runs (20 atoms, 24 k-points, light settings): 55 s (bands at 20 k-points) and 70 s (bands at 25 k-points) on 16 vCPUs (AMD EPYC).", "BoltzTraP2, band interpolation and Boltzmann transport (20 atoms, 6 bands, 178 irreducible k-points): 4 s on 4 vCPUs (AMD EPYC).", "BoltzTraP2, band interpolation and search for valleys (20 atoms, 6 bands, 178 irreducible k-points): 3 s on 4 vCPUs (AMD EPYC).", "Together these used 48 vCPU-minutes."]}}